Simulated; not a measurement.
{"formula": "Ca2YTe3", "space_group": "Immm", "property": "orbital make-up of the electronic states", "method": {"name": "r²SCAN+rVV10, with Löwdin's projections of the states", "program": "our DFT code", "known_error": "In our tests on 61 crystals, our DFT code and VASP agreed within 0.05 eV on a centre and 1 point on a share nine times in ten, but another choice of orbitals often changes a share by 10 to 60% of itself, and typically moves a centre by 0.1 eV, or by 0.3 for an early metal's d and 0.7 for a metal's p."}, "notes": ["Our DFT code projects the states on free atoms' orbitals, made orthogonal by Löwdin's method, and our own script averages over energy, so counts and shares are approximate.", "A shell's centre is the mean energy of the middle 80% of its filled states, over all its element's atoms, and its marks are the means around their 10% and 90% points. Its count includes its share of the bonds, so a formally empty shell has one too.", "Energies are from the Fermi level, and states are counted down to −17 eV. A shell may have gaps between its marks, so its centre is a mean and needn't be a level. Weight in a distant band can pull a mark far out, and the centre too.", "Densities of states are of both spins, and are converged to about 5%, except beside narrow peaks and in dips. Those at the Fermi level are averaged over about 0.1 eV, so beside a steep edge they take in its tail.", "The rest of the states lies in shells that aren't named, such as most elements' outer s, or in no orbital, as between the atoms. Most metals' empty p shells aren't projected on, so their neighbours' counts and shares take in part of that weight.", "The empty d shell of Ca is projected on for the shares, and not for the counts.", "The d shells of Ca and Y are wide enough to take in part of the neighbours' states, so their weight in the filled states and at the Fermi level can be too high.", "These states are calculated without spin–orbit coupling, which would split Te 5p."], "structure": {"cell": {"a": 4.411, "b": 6.241, "c": 13.306}, "sites": [["Ca", "4i", 0, 0, 0.3322], ["Y", "2a", 0, 0, 0], ["Te", "2d", 0.5, 0, 0.5], ["Te", "4j", 0.5, 0, 0.1638]], "relaxed_in": "r²SCAN+rVV10", "starting_structure": "a calculated one from the Alexandria database"}, "values": {"filled_shells": {"Y 4d": {"electrons_per_atom": 2.2, "centre_eV": null, "lower_mark_eV": null, "upper_mark_eV": -0.2}, "Te 5s": {"electrons_per_atom": 1.8, "centre_eV": -12.55, "lower_mark_eV": -12.9, "upper_mark_eV": -12.3}, "Te 5p": {"electrons_per_atom": 5.1, "centre_eV": -4.15, "lower_mark_eV": -5.4, "upper_mark_eV": -3.2}}, "states_at_the_fermi_level_per_eV_per_atom": 0.35, "mean_states_per_eV_per_atom_in_ranges_from_the_fermi_level": {"−1.5 to 0 eV": 0.11, "−0.3 to 0 eV": 0.29, "0 to 0.3 eV": 0.4, "0 to 1.5 eV": 0.64}, "shares_at_the_fermi_level_percent": {"Y 4d": 56, "Ca 3d": 29, "Te 5p": 7, "the rest": 8}, "states_at_the_fermi_level_per_eV_per_atom_of_its_element": {"Ca 3d": 0.3, "Y 4d": 1.17, "Te 5s": 0.002, "Te 5p": 0.051}}, "ground_state": {"method": "r²SCAN+rVV10", "program": "our DFT code", "energy_above_hull_meV_per_atom": 29, "magnetic_order": "none"}, "notes_on_the_results": {"notes": ["Part of Y 4d lies far down, among the s bands, which pull its lower mark down to −9.5 eV, and can pull its centre too, which comes out at −3.54 eV, so neither is given as a value.", "Within 1.5 eV of the Fermi level the density of states, per eV and atom and averaged over about 0.1 eV, is highest (1.00) at +1.35 eV. Unaveraged, it is under 0.002, as in a gap or a very light band, from about −2.33 to −0.93 eV."]}, "run_times": {"this_property": ["Our DFT code, r²SCAN+rVV10 single point with density of states, 2 runs (6 atoms, 9×9×9 k-mesh, 16×16×16 k-mesh for the density of states): 36 to 38 s each on 16 vCPUs (AMD EPYC).", "Of these, the runs added for the analysis of the shells (methods run: r²SCAN+rVV10) used 9.6 vCPU-minutes.", "Of these, the runs added for the analysis of the Fermi level (methods run: r²SCAN+rVV10) used 10 vCPU-minutes.", "A calculation may also rest on runs that weren't added for it."]}}